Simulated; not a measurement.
{"formula": "NaBaTaSe4", "space_group": "P2_1/m", "property": "Bader charges", "method": {"name": "r²SCAN+rVV10, with Bader's analysis of the density", "program": "our DFT code", "known_error": "In our tests on over 100 crystals, our DFT code's and VASP's mean charges of an element differed by 0.01 e in the median, and by about 0.3 e at most, in perchlorates, where our DFT code's match a calculation with all the electrons."}, "notes": ["Sites are numbered by element in the order of the structure's list, and are given only where an element's atoms differ by 0.05 e or more.", "A Bader charge is not an oxidation state: in a salt it's usually smaller, and in an alloy it also counts how the atoms share the space.", "Our own script averages the atoms' charges, and gives any maximum of the density on a bond between two like atoms of a non-metal or metalloid to those atoms.", "The values leave out spin–orbit coupling.", "The remaining notes are on the crystal's structure and ground state.", "The gap in r²SCAN+rVV10 is typically 20 to 30% too narrow, by our tests."], "values": {"mean_charges_e": {"Na": 0.88, "Ba": 1.49, "Ta": 1.81, "Se": -1.05}, "charges_of_unlike_sites_e": {"Se1": -1.1, "Se2": -1.02, "Se3": -1.03}, "mean_basin_volumes_Å3": {"Na": 10.4, "Ba": 27.9, "Ta": 15.7, "Se": 39.0}}, "structure": {"cell": {"a": 7.032, "b": 7.141, "c": 8.781, "beta": 107.7}, "sites": [["Na", "2e", 0.2322, 0.25, 0.0523], ["Ba", "2e", 0.2584, 0.25, 0.5651], ["Ta", "2e", 0.7776, 0.25, 0.1857], ["Se", "2e", 0.5866, 0.25, 0.3714], ["Se", "2e", 0.5855, 0.25, 0.9132], ["Se", "4f", -0.004, 0.0091, 0.7562]], "relaxed_in": "r²SCAN+rVV10", "starting_structure": "a calculated one from the Alexandria database"}, "ground_state": {"method": "r²SCAN+rVV10", "program": "our DFT code", "energy_above_hull_meV_per_atom": 14, "magnetic_order": "none"}, "run_times": {"this_property": ["Our DFT code, r²SCAN+rVV10 single point with Bader charges (14 atoms, 96 k-points): 19 s on 16 vCPUs (Intel Xeon)."]}}